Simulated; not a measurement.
{"formula": "PtTe2Br", "space_group": "C2/m", "property": "optical response and colour of a metal", "method": {"name": "r²SCAN+rVV10", "program": "dft", "known_error": "In our tests on 21 metals, its reflectance near 633 nm missed the measured one by 4 percentage points in the median, but by 19 to 28 in copper, TiN and AuAl₂, and in an earlier test by 38 in VN."}, "notes": ["The spectrum is that of independent particles, without local fields or spin–orbit coupling. The free electrons' damping isn't calculated, but taken as 0.1 eV. The transitions between bands are smeared by 0.1 eV, and their lifetimes, which would smooth peaks and dips, are left out.", "A reflectance is a flat surface's at normal incidence, and the colour is that of its mirror reflection in daylight. They and ε are means over polarisations. The film is free-standing and has that mean ε, and the sunlight is AM1.5G. The sphere is far smaller than the wavelength, and a value for a range is a mean over photon energy.", "The lowest plasmon is taken as the first energy at which ε₁ rises through zero with an ε₂ under 2, or under 5 if that zero is sharp. The strongest peak of energy loss can lie far higher. Over 8 eV ε₁ often grazes zero, so the plasmon can be many eV wide, and another zero could have counted. Its energy hasn't been tested against measurement."], "structure": {"cell": {"a": 7.003, "b": 4.044, "c": 7.723, "beta": 107.35}, "sites": [["Pt", "2a", 0, 0, 0], ["Te", "4i", 0.2746, 0, 0.8208], ["Br", "2d", 0, 0.5, 0.5]], "relaxed_in": "r²SCAN+rVV10", "starting_structure": "a calculated one from the Open Quantum Materials Database"}, "values": {"unscreened_plasma_energy_of_free_electrons_eV": 4.02, "least_unscreened_plasma_energy_over_polarisations_eV": 3.51, "polarisation_of_plasmon_and_onset": "in the direction in which the crystal conducts best", "lowest_plasmon_eV": 19.26, "interband_onset_eV": null, "reflectance_percent": {"450 nm": 60, "550 nm": 51, "633 nm": 46, "650 nm": 45}, "permittivity_at_633_nm": {"ε1": 11, "ε2": 17}, "interband_ε2": {"0.5 eV": 16, "0.75 eV": 17, "1 eV": 10, "1.25 eV": 13, "1.5 eV": 16, "2 eV": 17, "3 eV": 14, "5 eV": 3.4}, "colour_CIELAB": {"L*": 77, "a*": -3, "b*": -9, "C*": 9}, "sunlight_absorbed_by_an_opaque_piece_percent": 49, "daylight_through_a_10_nm_film_percent": 20, "width_of_hyperbolic_range_eV": 0.0, "absorption_of_a_small_sphere_in_water_um2_per_um3": {"400 to 700 nm": 11, "700 to 1350 nm": 6.4}, "mean_interband_ε2_from_800_to_2500_nm": 15}, "ground_state": {"method": "r²SCAN+rVV10", "program": "dft", "energy_above_hull_meV_per_atom": 10, "magnetic_order": "none"}, "notes_on_the_results": {"notes": ["The free electrons' plasma energy is 4.02 eV (4.3 at 5° from a, 4.2 along b and 3.5 nearly perpendicular to the ab plane). The plasmon is given for light polarised in the direction in which the crystal conducts best. That polarisation's ε₁ first rises through zero at 1.04 eV, but with an ε₂ of 14 that is too damped to count as a plasmon. The lowest zero that is sharp, or has little loss, is the plasmon at 19.26 eV.", "Up to 8 eV, the mean ε₂ of the transitions between bands has local peaks of 21 at 0.6 eV, 27 at 2.4 eV and 7.9 at 5.8 eV. For light polarised in the direction in which the crystal conducts best, the ε₂ of the transitions between bands is already over 1 at 0.3 eV, the lowest energy that is looked at, so no onset is given. A clear window, in which it stays under 1 just above the plasmon, is looked for only where the plasmon lies under 5 eV.", "Between 0.5 and 5 eV, a small sphere of it in water absorbs with its most prominent peak at 3.99 eV, where its cross-section for each volume is 96 μm² per μm³ and ε is −2.4 + 3.4i for the polarisation that absorbs most. The sphere's plasmon needs ε₁ near −3.5 and a small ε₂.", "From 4.39 eV to 4.99 eV, ε₁ is negative for one polarisation and positive for another, and that is the widest of several such stretches. But to count as hyperbolic it has to be larger in size than ε₂ in both, and no such range is 0.05 eV wide. Within that stretch it comes nearest at 4.66 eV, where ε is −2.3 + 3.5i perpendicular to the ab plane and 1.7 + 2.4i along b.", "The remaining notes are on the crystal's structure and ground state.", "The crystal's structure is within 0.1 Å of space group R-3m."]}, "run_times": {"this_property": ["r²SCAN+rVV10 single point with independent-particle optics (4 atoms, 605 k-points, 64 bands, k·p interpolation between the k-points): 2.1 min on 4 vCPUs (Intel Xeon)."]}}